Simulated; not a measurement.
{"formula": "(H5O2)2(SO4)", "space_group": "P-42_1c", "property": "band gap", "method": {"name": "HSE06, without phonons or spin–orbit coupling, but for the values that name the coupling", "program": "dft", "known_error": "In our tests on crystals of molecules or rare-gas atoms, HSE06's gap was 2 to 4.6 eV narrower than our G₀W₀'s and 3.8 narrower than one measured band gap, though 0.3 above one edge of absorption."}, "values": {"band_gap_eV": 7.52, "gap_type": "indirect", "valence_top_at": "R", "conduction_bottom_at": "Γ", "least_direct_gap_eV": 7.55, "least_direct_gap_at": "Γ", "band_gap_with_spin_orbit_eV": 7.52}, "structure": {"cell": {"a": 7.388, "c": 6.152}, "sites": [["H", "4d", 0, 0.5, 0.0713], ["H", "8e", 0.0015, 0.7327, 0.6728], ["H", "8e", 0.1497, 0.6897, 0.095], ["S", "2a", 0, 0, 0], ["O", "8e", 0.0578, 0.6522, 0.563], ["O", "8e", 0.0909, 0.1382, 0.8638]], "relaxed_in": "r²SCAN+rVV10", "starting_structure": "a measured one, of the deuterated compound, from the Crystallography Open Database"}, "ground_state": {"method": "r²SCAN+rVV10", "program": "dft", "energy_above_hull_meV_per_atom": 0, "band_gap_eV": 6.17, "magnetic_order": "none"}, "notes_on_the_results": {"notes": ["Spin–orbit coupling doesn't change the gap in r²SCAN on this structure, and so is taken not to change HSE06's.", "The remaining notes are on the crystal's structure and ground state.", "Its volume ends 6% smaller than in the measured structure from which it began. The calculation leaves out thermal and zero-point expansion."]}, "run_times": {"this_property": ["HSE06 single point with band energies (38 atoms, 3×3×3 k-mesh, bands at 5 k-points): 17 s on 16 vCPUs (AMD EPYC).", "r²SCAN single point, 2 runs (38 atoms): 15 s (36 k-points) and 27 s (108 k-points) on 4 vCPUs (AMD EPYC).", "r²SCAN single point with band energies, 2 runs (38 atoms, 36 k-points): 9 s (bands at 21 k-points) and 11 s (bands at 38 k-points) on 16 vCPUs (AMD EPYC).", "r²SCAN+SOC single point with band energies (38 atoms, 36 k-points, with a search for the band edges over many further k-points): 53 s on 16 vCPUs (AMD EPYC).", "Together these used 27 vCPU-minutes.", "Of these, the runs added for a study of the band edges with spin–orbit coupling (methods run: r²SCAN, r²SCAN+SOC) used 22 vCPU-minutes.", "A calculation may also rest on runs that weren't added for it."]}}